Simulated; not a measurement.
{"series": "Y on Sn's site in different crystals", "what_changes": "the host, in order of its band gap", "about": "These values are gathered from the members' own records, and the series may have further members that aren't given here. A pair of members is compared in the methods that have both. The methods disagree on it if two put it in opposite orders, each by more than any stated margin, and it's otherwise too close to tell if one is within that margin. Signs are counted likewise. A percentage is null where the mean size is within the margin. Agreement between methods doesn't show that they're right.", "quantities": [{"quantity": "the donor level, at which it stops being positive, in eV below the conduction-band bottom", "methods_and_checks": ["Each member is one guest atom in a supercell at one k-point, corrected for the cell's size, and usually by a larger cell in r²SCAN, which in narrow gaps has four. With VASP its structures were searched for in PBEsol and relaxed in r²SCAN, with rVV10 where that is named. The hybrids HSE06 and DD-RSH-CAM, in our DFT code, start mainly from those and from each other's, and r²SCAN's levels are set against HSE06's band edges, so the three aren't independent. Spin–orbit coupling is left out. Where an element has several sites, members may be on different ones. A value that isn't settled is left out, and the members' own records have further doubts. On 104 measured levels r²SCAN was 14% of the gap off on average, which passed our mark. It missed on 3d metals on a site and in Ge. On 105 measured levels HSE06 was 13% of the gap off on average, which passed our mark. It missed on 3d metals on a site, on interstitials and in Ge. On 98 measured levels DD-RSH-CAM was 16% of the gap off on average, which passed our mark. It missed on 3d metals on a site, on interstitials, in Ge, on single acceptors, on interstitial hydrogen and on 3d metals. The tests of the method as it's run here weren't blind: the calculation, and our rules for which values count, were refined after results on those cases had been seen, though nothing was fitted to them. In earlier blind tests against measurement, all three passed our mark on hydrogen and missed it on single donors, and r²SCAN passed it on 3d metals and missed it on single acceptors. A level in the gap is never negative, so the tally of signs says nothing here."], "members": [{"member": "SnO (P4/nmm)", "note": "A hydrogen-like model gives it in each method.", "r²SCAN+rVV10": 0.01, "HSE06": 0.01, "DD-RSH-CAM": 0.01}, {"member": "SnO2 (P4_2/mnm)", "note": "None is counted, though there may be one, in r²SCAN. In HSE06 and DD-RSH-CAM a state came from a start with a further trapped hole, which r²SCAN wasn't given.", "HSE06": 2.63, "DD-RSH-CAM": 2.67}, {"member": "Zn2SnO4 (P4_122)", "note": "It is (+1/−1) in HSE06 and DD-RSH-CAM. It isn't settled in r²SCAN.", "HSE06": 2.51, "DD-RSH-CAM": 2.88}], "agreement": {"margin": 0.05, "all methods": {"on_each_member's_sign": {"agree": 2, "disagree": 0, "too_close_to_tell": 1}, "on_each_pair's_order": {"agree": 2, "disagree": 1}}, "DD-RSH-CAM against HSE06": {"on_each_member's_sign": {"agree": 2, "disagree": 0, "too_close_to_tell": 1}, "on_each_pair's_order": {"agree": 2, "disagree": 1}, "mean_difference": 0.137, "mean_absolute_difference_as_percent_of_the_mean_size": 8.0, "mean_absolute_difference_in_changes_between_members_as_percent_of_their_mean_size": 14.1}}}, {"quantity": "the acceptor level, at which it turns negative, in eV above the valence-band top", "methods_and_checks": ["Each member is one guest atom in a supercell at one k-point, corrected for the cell's size, and usually by a larger cell in r²SCAN, which in narrow gaps has four. With VASP its structures were searched for in PBEsol and relaxed in r²SCAN, with rVV10 where that is named. The hybrids HSE06 and DD-RSH-CAM, in our DFT code, start mainly from those and from each other's, and r²SCAN's levels are set against HSE06's band edges, so the three aren't independent. Spin–orbit coupling is left out. Where an element has several sites, members may be on different ones. A value that isn't settled is left out, and the members' own records have further doubts. On 104 measured levels r²SCAN was 14% of the gap off on average, which passed our mark. It missed on 3d metals on a site and in Ge. On 105 measured levels HSE06 was 13% of the gap off on average, which passed our mark. It missed on 3d metals on a site, on interstitials and in Ge. On 98 measured levels DD-RSH-CAM was 16% of the gap off on average, which passed our mark. It missed on 3d metals on a site, on interstitials, in Ge, on single acceptors, on interstitial hydrogen and on 3d metals. The tests of the method as it's run here weren't blind: the calculation, and our rules for which values count, were refined after results on those cases had been seen, though nothing was fitted to them. In earlier blind tests against measurement, all three passed our mark on hydrogen and missed it on single donors, and r²SCAN passed it on 3d metals and missed it on single acceptors. A level in the gap is never negative, so the tally of signs says nothing here."], "members": [{"member": "SnO (P4/nmm)", "note": "None is counted, though there may be one, in each method."}, {"member": "SnO2 (P4_2/mnm)", "note": "It rests on a trapped carrier's orbital in r²SCAN. In HSE06 and DD-RSH-CAM a state came from a start with a further trapped hole, which r²SCAN wasn't given.", "r²SCAN": 0.87, "HSE06": 0.52, "DD-RSH-CAM": 1.77}, {"member": "Zn2SnO4 (P4_122)", "note": "It is (+1/−1) in HSE06 and DD-RSH-CAM. It rests on a trapped carrier's orbital in r²SCAN.", "r²SCAN": 0.95, "HSE06": 0.8, "DD-RSH-CAM": 1.89}], "agreement": {"margin": 0.05, "all methods": {"on_each_member's_sign": {"agree": 2, "disagree": 0}, "on_each_pair's_order": {"agree": 1, "disagree": 0}}, "HSE06 against r²SCAN": {"on_each_member's_sign": {"agree": 2, "disagree": 0}, "on_each_pair's_order": {"agree": 1, "disagree": 0}, "mean_difference": -0.25, "mean_absolute_difference_as_percent_of_the_mean_size": 27.5, "mean_absolute_difference_in_changes_between_members_as_percent_of_their_mean_size": 250.0}, "DD-RSH-CAM against r²SCAN": {"on_each_member's_sign": {"agree": 2, "disagree": 0}, "on_each_pair's_order": {"agree": 1, "disagree": 0}, "mean_difference": 0.92, "mean_absolute_difference_as_percent_of_the_mean_size": 101.1, "mean_absolute_difference_in_changes_between_members_as_percent_of_their_mean_size": 50.0}}}, {"quantity": "formation energy from the elements at 0 K, with the Fermi level in mid-gap, in eV", "methods_and_checks": ["The guest comes from its element at 0 K, and any atom that it replaces returns to its own, so no compound limits their chemical potentials. The Fermi level is in the middle of HSE06's gap, and each method has its own lowest charge there. The elements have r²SCAN's structures and magnetic orders in each method, but for weak moments and moves worth under 0.05 eV, and any change that r²SCAN found in a larger supercell is added in each. Unless it's noted otherwise, the r²SCAN and rev-vdW-DF2 values are VASP's, shifted by our DFT code's difference from it on single points in r²SCAN. The HSE06 value comes from the same code and supercells as its levels, with no dispersion forces. The rev-vdW-DF2 value comes from single points in VASP on r²SCAN's structures and spins, at each charge within 0.5 eV of the lowest in r²SCAN. HSE06's and rev-vdW-DF2's formation energies haven't been checked against measurements."], "members": [{"member": "SnO (P4/nmm)", "note": "HSE06's value rests on elemental Y, and a hybrid is poorly suited to a metal with partly filled d bands.", "r²SCAN+rVV10": -3.94, "HSE06": -4.05, "rev-vdW-DF2": -3.43}, {"member": "SnO2 (P4_2/mnm)", "note": "HSE06's value rests on elemental Y, and a hybrid is poorly suited to a metal with partly filled d bands. In HSE06 and DD-RSH-CAM a state came from a start with a further trapped hole, which r²SCAN wasn't given.", "r²SCAN": -2.71, "HSE06": -2.98, "rev-vdW-DF2": -2.58}, {"member": "Zn2SnO4 (P4_122)", "note": "HSE06's value rests on elemental Y, and a hybrid is poorly suited to a metal with partly filled d bands.", "r²SCAN": -2.74, "HSE06": -2.82, "rev-vdW-DF2": -2.64}], "agreement": {"margin": 0.1, "all methods": {"on_each_member's_sign": {"agree": 3, "disagree": 0}, "on_each_pair's_order": {"agree": 2, "disagree": 0, "too_close_to_tell": 1}}, "rev-vdW-DF2 against HSE06": {"on_each_member's_sign": {"agree": 3, "disagree": 0}, "on_each_pair's_order": {"agree": 2, "disagree": 0, "too_close_to_tell": 1}, "mean_difference": 0.4, "mean_absolute_difference_as_percent_of_the_mean_size": 12.2, "mean_absolute_difference_in_changes_between_members_as_percent_of_their_mean_size": 35.8}, "r²SCAN against HSE06": {"on_each_member's_sign": {"agree": 2, "disagree": 0}, "on_each_pair's_order": {"agree": 0, "disagree": 0, "too_close_to_tell": 1}, "mean_difference": 0.175, "mean_absolute_difference_as_percent_of_the_mean_size": 6.0, "mean_absolute_difference_in_changes_between_members_as_percent_of_their_mean_size": 118.8}}}]}